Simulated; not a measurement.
{"formula": "SrNiGaGe2", "space_group": "I-4m2", "property": "orbital make-up of the electronic states", "method": {"name": "r²SCAN, with Löwdin's projections of the states", "program": "our DFT code", "known_error": "In our tests on 61 crystals, our DFT code and VASP agreed within 0.05 eV on a centre and 1 point on a share nine times in ten, but another choice of orbitals often changes a share by 10 to 60% of itself, and typically moves a centre by 0.1 eV, or by 0.3 for an early metal's d and 0.7 for a metal's p."}, "notes": ["Our DFT code projects the states on free atoms' orbitals, made orthogonal by Löwdin's method, and our own script averages over energy, so counts and shares are approximate.", "A shell's centre is the mean energy of the middle 80% of its filled states, over all its element's atoms, and its marks are the means around their 10% and 90% points. Its count includes its share of the bonds, so a formally empty shell has one too.", "Energies are from the Fermi level, and states are counted down to −12 eV, or −17 for Ga 4s, Ga 4p, Ge 4s and Ge 4p. A shell may have gaps between its marks, so its centre is a mean and needn't be a level. Weight in a distant band can pull a mark far out, and the centre too.", "Densities of states are of both spins, and are converged to about 5%, except beside narrow peaks and in dips. Those at the Fermi level are averaged over about 0.1 eV, so beside a steep edge they take in its tail.", "The rest of the states lies in shells that aren't named, such as most elements' outer s, or in no orbital, as between the atoms. Most metals' empty p shells aren't projected on, so their neighbours' counts and shares take in part of that weight.", "The empty d shell of Sr is projected on for the shares, and not for the counts.", "The d shell of Sr is wide enough to take in part of the neighbours' states, so its weight at the Fermi level can be too high."], "structure": {"cell": {"a": 4.202, "c": 10.662}, "sites": [["Sr", "2a", 0, 0, 0], ["Ni", "2c", 0, 0.5, 0.25], ["Ga", "2d", 0, 0.5, 0.75], ["Ge", "4e", 0, 0, 0.3762]], "relaxed_in": "r²SCAN", "starting_structure": "a calculated one from the Alexandria database"}, "values": {"filled_shells": {"Ni 3d": {"electrons_per_atom": 9.0, "centre_eV": -1.66, "lower_mark_eV": -2.9, "upper_mark_eV": -0.8}, "Ga 4s": {"electrons_per_atom": 1.0, "centre_eV": -7.84, "lower_mark_eV": -11.3, "upper_mark_eV": -3.0}, "Ga 4p": {"electrons_per_atom": 2.3, "centre_eV": -4.72, "lower_mark_eV": -10.0, "upper_mark_eV": -1.3}, "Ge 4s": {"electrons_per_atom": 1.4, "centre_eV": -9.13, "lower_mark_eV": -11.2, "upper_mark_eV": -3.8}, "Ge 4p": {"electrons_per_atom": 3.2, "centre_eV": -3.44, "lower_mark_eV": -7.2, "upper_mark_eV": -0.9}}, "states_at_the_fermi_level_per_eV_per_atom": 0.31, "mean_states_per_eV_per_atom_in_ranges_from_the_fermi_level": {"−1.5 to 0 eV": 0.85, "−0.3 to 0 eV": 0.33, "0 to 0.3 eV": 0.24, "0 to 1.5 eV": 0.36}, "shares_at_the_fermi_level_percent": {"Ni 3d": 33, "Ge 4p": 29, "Sr 4d": 18, "Ga 4p": 6, "Ge 4s": 4, "Ga 4s": 4, "the rest": 6}, "states_at_the_fermi_level_per_eV_per_atom_of_its_element": {"Sr 4d": 0.28, "Ni 3d": 0.52, "Ga 4s": 0.057, "Ga 4p": 0.087, "Ge 4s": 0.035, "Ge 4p": 0.22}}, "ground_state": {"method": "r²SCAN", "program": "our DFT code", "energy_above_hull_meV_per_atom": 95, "magnetic_order": "none"}, "notes_on_the_results": {"notes": ["Within 1.5 eV of the Fermi level the density of states, per eV and atom and averaged over about 0.1 eV, is highest (1.87) at −1.40 eV. It stays above half of that from −1.78 to −0.93 eV, which reaches beyond those 1.5 eV. Within 1.5 eV of the Fermi level it is lowest (0.18) at +0.35 eV."]}, "run_times": {"this_property": ["Our DFT code, r²SCAN single point with density of states, 2 runs (5 atoms, 9×9×9 k-mesh, 17×17×17 k-mesh for the density of states): 64 to 68 s each on 4 vCPUs (AMD EPYC).", "Of these, the runs added for the analysis of the shells (methods run: r²SCAN) used 4.3 vCPU-minutes.", "Of these, the runs added for the analysis of the Fermi level (methods run: r²SCAN) used 4.5 vCPU-minutes.", "A calculation may also rest on runs that weren't added for it."]}}